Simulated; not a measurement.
{"formula": "VOF3", "space_group": "Pc", "property": "lattice thermal conductivity", "of": {"temperature_K": 300}, "method": {"name": "the phonons' Boltzmann equation with three-phonon, four-phonon and isotope scattering, and wave-like tunnelling between branches, on forces from r²SCAN+rVV10", "program": "The DFT code, phono3py 4.13 and FourPhonon 1.3, with our own scripts for the force constants", "known_error": "In our test of r²SCAN+rVV10 near 300 K on 14 crystals of layers or chains, and none of molecules, it was typically a factor of 1.4 from the measured value, and mostly too high."}, "notes": ["The crystal is taken as perfectly ordered, and any mixing of its elements on one kind of site, as in a solid solution, would usually lower the conductivity, and greatly if their masses differ widely.", "The conductivity is a mean over directions, for the perfect lattice as it is at 0 K, whether or not that survives to this temperature.", "The force constants were fitted to the forces in 142 randomly displaced supercells, with Born charges found by perturbation theory with r²SCAN.", "Across weak bonds the value is the least sure: in three layered crystals, other random supercells moved it by 11 to 24%, and the ratio of the best direction to the worst by up to 37%.", "The strongest bonds set the cubic forces' share, which says little of a loosely held atom.", "The carriers' medians are weighted by the heat that each mode carries, and that of the free path needn't be the product of the other two. These medians follow whichever modes still carry the heat, so more scattering can raise them.", "The carriers' speed along a direction is only its part that way, and the figures that name no direction are of the mean.", "Branches are counted from the lowest at each wavevector.", "The phonons' mesh has 891 wavevectors, and a listed mode's share of the heat is that of all its equivalent wavevectors together. The modes nearest Γ also stand for the longer waves that the mesh misses, so their shares, and those of the lowest frequencies, depend on the mesh. The four-phonon rates are sampled at random, so the lifetime and share of a mode that is scattered mostly that way can be far off.", "Tunnelling between branches is in the conductivity, and is left out of the shares of the heat and of the medians.", "An element's sites are numbered in the order in which the structure lists them.", "Wavevectors q are in the reciprocal axes of the conventional cell.", "The remaining notes are on the crystal's structure and ground state.", "In our tests on thirteen oxides of pentavalent V, the gap in r²SCAN was from 13% narrower than the measured one to 30% wider, and more often wider."], "caution": "Some of these results are doubtful; see the notes after them.", "values": {"conductivity_W_per_m_K": 1.6, "conductivity_by_axis_W_per_m_K": {"a": 1.1, "b": 1.6, "c": 2.2}, "principal_conductivities_W_per_m_K": [0.9, 1.6, 2.2], "isotopically_pure_conductivity_W_per_m_K": 1.6, "conductivity_in_100_nm_grains_W_per_m_K": 1.5, "conductivity_by_axis_within_one_100_nm_grain_W_per_m_K": {"a": 1.1, "b": 1.5, "c": 2.1}, "frequency_below_which_heat_is_carried_in_100_nm_grains_cm-1": {"50%": 67, "90%": 623}, "percent_of_heat_by_the_lowest_three_branches_in_100_nm_grains": 60, "lattice_thermal_diffusivity_mm2_per_s": 0.61, "isochoric_heat_capacity_MJ_per_m3_K": 2.56, "heat_carriers": {"median_free_path_nm": 3.5, "median_speed_km_per_s": 2.1, "median_lifetime_ps": 1.6, "percent_of_heat_capacity_that_carries_half_the_heat": 2.9}, "heat_carriers_along_the_best_direction": {"median_speed_km_per_s": 1.7, "median_lifetime_ps": 1.3, "percent_of_heat_capacity_that_carries_half_the_heat": 2.7}, "heat_carriers_along_the_worst_direction": {"median_speed_km_per_s": 1.6, "median_lifetime_ps": 2.7, "percent_of_heat_capacity_that_carries_half_the_heat": 0.61}, "frequency_below_which_heat_is_carried_cm-1": {"50%": 63, "90%": 380}, "percent_of_heat_by_frequency_cm-1": {"0 to 100": 66, "100 to 200": 15, "200 to 300": 7, "300 to 400": 3, "400 to 500": 0, "500 to 600": 0, "600 to 700": 3, "700 to 800": 2, "over 800": 4}, "percent_of_heat_by_branch": {"1": 21, "2": 20, "3": 22, "4": 3, "5": 4, "6": 3, "7 to 30": 27}, "modes_that_carry_the_most_heat": [{"branch": 3, "at": "q = (0, 0, 1/9)", "equivalent_wavevectors": 2, "frequency_cm-1": 32, "speed_km_per_s": 4.4, "lifetime_ps": 9.1, "percent_of_heat": 2.1}, {"branch": 3, "at": "q = (0, 1/11, 0)", "equivalent_wavevectors": 2, "frequency_cm-1": 24, "speed_km_per_s": 3.5, "lifetime_ps": 14, "percent_of_heat": 1.6}, {"branch": 3, "at": "q = (0, 1/11, 1/9)", "equivalent_wavevectors": 4, "frequency_cm-1": 46, "speed_km_per_s": 4.6, "lifetime_ps": 3.9, "percent_of_heat": 1.6}, {"branch": 3, "at": "q = (1/9, 1/11, −1/9)", "equivalent_wavevectors": 4, "frequency_cm-1": 45, "speed_km_per_s": 4.4, "lifetime_ps": 3.6, "percent_of_heat": 1.4}, {"branch": 3, "at": "q = (1/9, 0, 0)", "equivalent_wavevectors": 2, "frequency_cm-1": 29, "speed_km_per_s": 3.2, "lifetime_ps": 10, "percent_of_heat": 1.3}, {"branch": 3, "at": "q = (1/9, 0, −1/9)", "equivalent_wavevectors": 2, "frequency_cm-1": 33, "speed_km_per_s": 4.1, "lifetime_ps": 5.7, "percent_of_heat": 1.2}, {"branch": 2, "at": "q = (1/9, 1/11, 0)", "equivalent_wavevectors": 4, "frequency_cm-1": 25, "speed_km_per_s": 3.1, "lifetime_ps": 6.0, "percent_of_heat": 1.1}, {"branch": 3, "at": "q = (1/9, 1/11, 0)", "equivalent_wavevectors": 4, "frequency_cm-1": 36, "speed_km_per_s": 3.1, "lifetime_ps": 5.7, "percent_of_heat": 1.1}], "heat_capacity_weighted_anharmonic_linewidth_percent_of_frequency": 4.2, "cubic_forces_at_classical_thermal_displacements_percent_of_harmonic": 15, "four_phonon_percent_of_heat_carrying_phonons_scattering": 25, "tunnelling_percent_of_conductivity": 19}, "structure": {"cell": {"a": 5.152, "b": 5.005, "c": 5.406, "beta": 118.71}, "sites": [["V", "2a", 0, 0.2326, 0], ["O", "2a", 0.0885, 0.0578, 0.2786], ["F", "2a", 0.336, 0.3586, 0.0507], ["F", "2a", 0.6408, 0.1324, 0.772], ["F", "2a", 0.8856, 0.4604, 0.5811]], "relaxed_in": "r²SCAN+rVV10", "starting_structure": "a calculated one from the Materials Project"}, "ground_state": {"method": "r²SCAN+rVV10", "program": "dft", "energy_above_hull_meV_per_atom": 18, "magnetic_order": "none"}, "notes_on_the_results": {"notes": ["The direction of the lowest principal value lies 3° from the normal to b and c.", "The conductivity would be 38% higher without four-phonon scattering, and 2% lower in the relaxation-time approximation.", "Our own correction for the longest sound waves, which phono3py's mesh samples poorly, gives 8% of the conductivity.", "The grains' walls are taken to scatter every phonon. The conductivity in grains includes 0.30 W/(m K) of tunnelling, which was calculated again with the walls' scattering added to the modes' widths. The values by axis within one grain include tunnelling.", "Tunnelling isn't calculated again for the mean values without four-phonon scattering and with one isotope of each element, but is held at 0.30 W/(m K).", "By the fitted force constants, the lowest optical mode at Γ is 80 cm⁻¹, with 85% of its kinetic energy on F (31% on F2 and 29% on F3) and 14% on O; and the lowest mode of the waves that double the cell, at q = (0, 1/2, 0), is 43 cm⁻¹, with 44% of its kinetic energy on F (32% on F2), 32% on V and 24% on O. A mode can be low because its atoms are heavy, so these shares needn't show which atom is held most loosely.", "At 300 K its phonons are strongly damped. Heat then also shifts their frequencies, which is left out, and can change the value by a third or more.", "A separate calculation of its harmonic spectrum, by frozen waves, found no imaginary mode at its own wavevectors.", "The remaining notes are on the crystal's structure and ground state.", "The crystal lies 18 meV per atom above another structure of this formula, one from our own calculations in space group P2_1/c."]}, "run_times": {"this_property": ["Drawing of randomly displaced supercells: 2 s on 4 vCPUs (AMD EPYC).", "r²SCAN+rVV10 single point, 82 runs: from 4 s (50 atoms, 6 k-points) to 11 s (50 atoms, 12 k-points) on 16 vCPUs, summing to 10 min.", "r²SCAN+rVV10 single point, 64 runs: from 10 s (30 atoms, 9 k-points) to 32 s (40 atoms, 9 k-points) on 4 vCPUs, summing to 18 min.", "r²SCAN DFPT permittivity and Born charges with their ground state (10 atoms, 72 k-points, further k-points of its own for the field's response): 6 s on 16 vCPUs (AMD EPYC).", "phono3py and FourPhonon, phonon Boltzmann transport with three-phonon scattering and randomly sampled four-phonon processes, after a fit of force constants to given forces (10 atoms, 891 three-phonon q-points): 5.7 min on 16 vCPUs (AMD EPYC).", "Together these used 5.5 vCPU-hours."]}}